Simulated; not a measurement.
{"formula": "NaHg2Cl5", "space_group": "P1", "property": "spin–orbit splittings at the band edges", "method": {"name": "r²SCAN with spin–orbit coupling", "program": "dft", "known_error": "In our tests on 11 semiconductors with no atom heavier than tellurium, r²SCAN's split-off energies were typically 5% under the measured ones (in Carrier and Wei, arXiv:cond-mat/0403409), while its gaps are usually too narrow, and its spin splittings have had only one test against measurement (Sakano et al., arXiv:1205.3005)."}, "notes": ["The bands, and so the gap, were made self-consistent with spin–orbit coupling, with no atom moved.", "Coordinates of k are in the reciprocal axes of the conventional cell.", "The remaining notes are on the crystal's structure and ground state.", "The gap of a halide in r²SCAN+rVV10 is typically 25 to 35% too narrow, by our tests."], "caution": "The crystal's structure or ground state is in some doubt; see the notes after the results.", "structure": {"cell": {"a": 6.782, "b": 5.707, "c": 6.788, "alpha": 64.69, "beta": 82.36, "gamma": 69}, "sites": [["Na", "1a", 0, 0, 0], ["Hg", "1a", 0.1689, 0.2038, 0.4085], ["Hg", "1a", 0.6185, 0.6451, 0.4089], ["Cl", "1a", -0.034, 0.4698, 0.0698], ["Cl", "1a", 0.1983, 0.6837, 0.3895], ["Cl", "1a", 0.3534, 0.9002, 0.7494], ["Cl", "1a", 0.5751, 1.1019, 0.1717], ["Cl", "1a", 0.7626, 0.1789, 0.634]], "relaxed_in": "r²SCAN+rVV10", "starting_structure": "a calculated one from the Alexandria database"}, "values": {"r²SCAN_gap_without_the_coupling_eV": 2.64, "r²SCAN_gap_with_the_coupling_eV": 2.6, "valence_top_at": "near k = (0.12, 0.5, −0.08)", "conduction_bottom_at": "Γ", "valence_spin_splitting_meV": 7, "valence_spin_splitting_coefficient_α_eV_Å": "under 0.05", "conduction_spin_splitting_meV": 0, "conduction_spin_splitting_coefficient_α_eV_Å": "under 0.05"}, "ground_state": {"method": "r²SCAN+rVV10", "program": "dft", "energy_above_hull_meV_per_atom": 60, "magnetic_order": "none"}, "notes_on_the_results": {"notes": ["Without the coupling, neither edge is a threefold level that lies clear of the other bands, so no split-off energy is given.", "Spins at the valence edge: the band's two branches lie 6.7 meV apart. The edge lies 0.149 Å⁻¹ from the zone-boundary point k = (0, 0.5, 0), where time reversal makes them meet, and 1.8 meV higher than the band there. Near that point they have no splitting that is linear in k, or one with a coefficient under 0.05 eV Å. The fit gives about 0.040, which is too small to be resolved here.", "Spins at the conduction edge: the band's two branches lie within 1 meV of each other. Near Γ they have no splitting that is linear in k, or one with a coefficient under 0.05 eV Å. The fit gives about 0.015, which is too small to be resolved here.", "The remaining notes are on the crystal's structure and ground state.", "The crystal's relaxation moved far from the starting structure.", "The crystal's strongest bonds, judged by their lengths, formed layers before its relaxation, and now form a three-dimensional network."]}, "run_times": {"this_property": ["r²SCAN single point (8 atoms, 48 k-points): 16 s on 4 vCPUs (Intel Xeon).", "r²SCAN single point (8 atoms, 210 k-points): 20 s on 16 vCPUs (Intel Xeon).", "r²SCAN single point with band energies (8 atoms, 48 k-points, bands at 190 k-points): 7 s on 16 vCPUs (AMD EPYC).", "r²SCAN single point with band energies, 2 runs (8 atoms, 48 k-points): 14 s (bands at 15 k-points) and 18 s (bands at 29 k-points) on 4 vCPUs (Intel Xeon).", "r²SCAN+SOC single point with band energies (8 atoms, 48 k-points, with a search for the band edges over many further k-points): 20 s on 16 vCPUs (AMD EPYC).", "Together these used 16 vCPU-minutes."]}}